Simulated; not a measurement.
{"formula": "Er3Al5O12", "space_group": "Ia-3d", "property": "relaxed structure and ground state", "method": {"name": "revPBE", "program": "our DFT code", "in_general": "The crystal is relaxed with density functional theory in our DFT code, a plane-wave PAW code, using revPBE, a GGA functional, with spin. DFT starts from a learned potential's guess (PET-MAD or PET-OMat) where that lies near the starting structure, and from the starting structure too where the guess goes far. A few collinear magnetic orders are tried wherever a moment survives, and the relaxation keeps the starting symmetry unless such an order lowers it. All this is at 0 K, for perfectly ordered crystals, without zero-point energy, spin–orbit coupling, a Hubbard U or long-range dispersion forces.", "caveats": ["Holding 4f in the core can leave false steps in formation energy against La and Lu, which keep it in the valence. We haven't measured them in revPBE. A frozen 4f shell overstates the lanthanides' contraction. In our r²SCAN tests against measured cells, insulators' volumes were typically 2% too large with Pr or Nd and 1 to 2% too small with Dy to Tm, against 0.5% too large with Y, La or Lu.", "Our PAW files hold the 4f electrons of Er in the core, as those of a trivalent ion, so its 4f moments and levels are left out unless a method treats that shell by name."]}, "notes": ["Er is calculated as trivalent, with its 4f electrons held in the core, so their moment and levels are left out. Its PAW file is pslibrary's, regenerated by Quantum ESPRESSO 7.5's atomic code with an added f projector that was set by agreement with VASP.", "Holding 4f in the core can leave false steps in formation energy against La and Lu, which keep it in the valence. We haven't measured them in revPBE. A frozen 4f shell overstates the lanthanides' contraction. In our r²SCAN tests against measured cells, insulators' volumes were typically 2% too large with Pr or Nd and 1 to 2% too small with Dy to Tm, against 0.5% too large with Y, La or Lu."], "values": {"volume_Å3_per_atom": 11.14, "density_g_per_cm3": 6.18, "formation_energy_eV_per_atom": -3.097, "band_gap_eV": 4.87, "least_direct_gap_eV": 4.87, "magnetic_order_without_4f_moments": "none"}, "structure": {"cell": {"a": 12.123}, "sites": [["Er", "24c", 0.125, 0, 0.25], ["Al", "16a", 0, 0, 0], ["Al", "24d", 0.375, 0, 0.25], ["O", "96h", 0.0295, 0.0509, 0.6496]], "relaxed_in": "revPBE", "starting_structure": "a measured one from the Crystallography Open Database", "before_relaxation": {"space_group": "Ia-3d", "cell": {"a": 11.983}, "sites": [["Er", "24c", 0.125, 0, 0.25], ["Al", "16a", 0, 0, 0], ["Al", "24d", 0.375, 0, 0.25], ["O", "96h", 0.0303, 0.051, 0.649]]}}, "measured": ["Measured at 295 K: a = 11.983 Å (Dobrzycki et al., Inorganic Chemistry, 2004; COD 4312132). The relaxed volume is 3.5% larger. In the measured cell, the relaxed fractional coordinates put every atom within 0.02 Å of its measured place."], "notes_on_the_results": {"notes": ["Relaxed Er₃Al₅O₁₂: space group Ia-3d, 80 atoms in the primitive cell, 11.14 Å³ per atom, 6.18 g/cm³", "Neighbours: Er has 8 O (4 at 2.32 and 4 at 2.46 Å). Al1 has 6 O at 1.95 Å [AlO₆ octahedron, angles 86 to 94°]. Al2 has 4 O at 1.79 Å [AlO₄ tetrahedron, angles 99 to 115°]. O has 2 Al at 1.79 and 1.95 Å (130° apart) and 2 Er at 2.32 and 2.46 Å. The shortest Er–Al distance is 3.03 Å, Al–Al 3.39 Å and Er–Er 3.71 Å.", "Formation energy: −3.097 eV per atom, from hcp Er (space group P6_3/mmc), fcc Al (space group Fm-3m) and O₂ molecules.", "Magnetism: no moments survive from a start with parallel spins. Er's 4f moment is left out, since its 4f electrons are held in the core.", "Band gap (revPBE): 4.87 eV, direct, at Γ."]}, "run_times": {"this_calculation": ["The learned potential PET-OMat, first guess at the structure, which DFT may not use (80 atoms): 11 s on 4 vCPUs (Intel Xeon).", "Our DFT code, revPBE single point, 2 runs (80 atoms): 13 s (3×3×3 k-mesh, spin-polarised) and 15 s (4×4×4 k-mesh) on 16 vCPUs (AMD EPYC).", "Our DFT code, revPBE relaxation (80 atoms, 3×3×3 k-mesh, 5 steps): 31 s on 16 vCPUs (AMD EPYC).", "Our DFT code, revPBE single point with band energies, 3 runs (80 atoms, 3×3×3 k-mesh): from 15 s to 20 s (both of those: bands at 8 k-points) on 16 vCPUs (AMD EPYC), summing to 52 s.", "Together these used 30 vCPU-minutes."]}}